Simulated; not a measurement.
{"formula": "Sc8AlC4", "space_group": "I4/m", "property": "electric field gradients and quadrupole couplings", "method": {"name": "r²SCAN", "program": "dft", "known_error": "In our tests on 74 crystals, none a known magnet or with a U, 83 quadrupole couplings lay typically 10% from the measured ones, but small ones can be far off, and in four salts with nearly degenerate d orbitals Fe's Mössbauer splittings were mostly 1.6 to 3 times too large."}, "notes": ["The gradients are for atoms at rest. Vzz is the tensor's principal value of largest size. A coupling is the size of eQVzz/h, for the isotope's tabulated quadrupole moment Q (Stone, IAEA, INDC(NDS)-0833, 2021). A site's number counts its element's sites in the structure's order.", "The gradients are those of the magnetic state, whose order, uneven filling of the orbitals or slight distortion can give a site a gradient or an asymmetry that the structure's symmetry forbids. Where it makes a site's atoms differ, the largest is given. An NQR line leaves out the hyperfine field of that order, which would split it."], "caution": "Some of these results are doubtful; see the notes after them.", "structure": {"cell": {"a": 11.483, "c": 3.39}, "sites": [["Sc", "8h", 0.0436, 0.3403, 0], ["Sc", "8h", 0.3118, 0.3513, 0], ["Al", "2a", 0, 0, 0], ["C", "8h", 0.1534, 0.675, 0]], "relaxed_in": "r²SCAN", "starting_structure": "a calculated one from the Alexandria database"}, "values": {"sites": {"Sc1": {"Vzz_1e21_V_per_m2": 7.49, "asymmetry": 0.97, "isotope": "45Sc", "quadrupole_coupling_size_MHz": 39.8, "highest_NQR_line_MHz": 7.68}, "Sc2": {"Vzz_1e21_V_per_m2": 0.61, "asymmetry": 0.99, "isotope": "45Sc", "quadrupole_coupling_size_MHz": 3.25, "highest_NQR_line_MHz": 0.622}, "Al": {"Vzz_1e21_V_per_m2": 1.52, "asymmetry": 0.0, "Vzz_axis": "along c (towards a neighbouring Al)", "isotope": "27Al", "quadrupole_coupling_size_MHz": 5.37, "highest_NQR_line_MHz": 1.61}, "C": {"Vzz_1e21_V_per_m2": 0.78, "asymmetry": 0.25}}}, "ground_state": {"method": "r²SCAN", "program": "dft", "energy_above_hull_meV_per_atom": 97, "magnetic_order": "ferromagnetic"}, "notes_on_the_results": {"notes": ["By Löwdin's projections, Al's p orbital along the axis of Vzz holds 0.78 electrons, and the two across it 1.02 each on average. These counts move charge from anions to cations, so they compare only between sites with like neighbours, and to about 0.03 electron. In our tests such counts followed large changes of a gradient, but not always those of about 10%.", "At Sc1, Sc2 and C, a coarser mesh of k-points may change the gradient by up to a quarter, or by 0.04 × 10²¹ V/m² where it is small.", "Where the asymmetry is near 1, Vzz's sign and axis say little.", "The remaining notes are on the crystal's structure and ground state.", "DFT often gives a metal weak moments that the real one lacks, so this one's may not be real."]}, "run_times": {"this_property": ["r²SCAN single point with electric field gradients, 2 runs (13 atoms, spin-polarised): 28 s (540 k-points) and 41 s (1,029 k-points) on 16 vCPUs (AMD EPYC).", "r²SCAN single point (13 atoms, 540 k-points, spin-polarised): 37 s on 16 vCPUs (AMD EPYC).", "Together these used 28 vCPU-minutes."]}}